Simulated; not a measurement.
{"reaction": "Rh(allyl)(CO)3 → Rh(allyl)(CO)2 + CO", "what": "Loss of CO from (allyl)tricarbonylrhodium as a neutral molecule, in the gas", "ligands": {"allyl": "allyl", "CO": "carbonyl"}, "about": "Each species is calculated as one uncharged molecule in vacuum, in its lowest form found, whatever its form in a real solid, liquid or vapour. Molecules are chosen to fill series, and some have never been made.", "series": ["Loss of CO from M(allyl)(CO)3 as a neutral molecule, in the gas"], "method": {"program": "The DFT code, in Gaussian basis sets, with all electrons and scalar relativity (X2C).", "structures": "Shapes, conformers and spins were searched with the learned potential OrbMol-v2. The lowest few of each spin were then relaxed in PBE0-D3(BJ), which also gave the harmonic vibrations. That used x2c-TZVPPall on C and H, and the energies' basis on other atoms.", "energies": "Single points on those structures, each with a search for lower electronic states, in x2c-TZVPPall (quadruple zeta from K on) with added diffuse functions, and with no counterpoise correction. Open shells are unrestricted, and so is a singlet where that lowers it. Each species has the spin that is lowest in ωB97M-V, which is the main method. ωB97M(2) is a double hybrid. Its second-order term can fail badly for a partly filled d shell, above all in the first row.", "CCSD(T)": "On restricted Hartree–Fock orbitals, in x2c-TZVPPall, plus MP2's change on going to x2c-QZVPPall with added diffuse functions. Hf to Hg instead have cc-pwCVTZ-PP and cc-pwCVQZ-PP, with core potentials. The valence is correlated, with any shells just under it, and the rest is frozen. It isn't extrapolated to a complete basis.", "thermal_terms": "An ideal gas at 1 bar, of rigid rotors with PBE0-D3(BJ)'s unscaled harmonic vibrations. The entropy of modes under about 100 cm⁻¹ is damped by Grimme's formula. Only one conformer counts, so entropies and free energies of floppy molecules are rough. All the methods share these terms, and the spin–orbit shift.", "charges_and_bond_orders": "Intrinsic charges and spin populations come from the DFT code's own form of intrinsic atomic orbitals, and bond orders are Wiberg–Mayer indices in similar orbitals.", "spin_orbit_coupling": "Its shift is that of self-consistent two-component PBE0, in a triple-zeta basis with spin–orbit core potentials on heavy atoms. A light degenerate radical has its first-order lowering instead, and a free F, Cl or Br atom has its hydride's shift plus that lowering (an atom's from the DFT code's built-in PBE atom)."}, "check_against_measurements": "This reaction counts as unchecked, as the check had too few cases like it. On 25 measured binding enthalpies of neutral ligands (mostly CO on transition metals, and amines and ethers on group 13), ωB97M-V is off by a mean of 13 kJ/mol (12%), and misses the marks that were set beforehand.", "check_of_the_search": "Of 139 random reactions that were searched again, with 2.5 times the effort and other random starts, 0 of 263 species and 2 of 32 saddles came out over 4 kJ/mol lower. The largest fall in a barrier was 41 kJ/mol (13%). The reaction enthalpies moved by a mean of 0.1 kJ/mol (0.04%). That leaves out 1 whose repeat hadn't ended.", "products_less_reactants": {"enthalpy_at_298_K_kJ_per_mol": {"ωB97M-V": 29.5, "PBE0-D3(BJ)": 49.2, "r²SCAN-D4": 62.4, "ωB97M(2)": 51.7, "CCSD(T)": 40.4}, "agreement": "The 5 values agree on its sign. They span 33 kJ/mol, or 112% of ωB97M-V's.", "its_parts_kJ_per_mol": {"ωB97M-V electronic energy": 35.1, "spin–orbit shift": 0.1, "PBE0-D3(BJ) zero-point energy": -7.1, "heating to 298 K": 1.4}, "PBE0-D3(BJ)_entropy_at_298_K_J_per_mol_K": 146, "ωB97M-V_Gibbs_energy_at_1_bar_kJ_per_mol": {"298 K": -14, "500 K": -45, "700 K": -75}, "D3(BJ)_dispersion's_part_of_PBE0's_value_kJ_per_mol": 9.8}, "the_broken_bond_in_PBE0-D3(BJ)": {"ligand": "CO", "distances_Å": {"Rh–C": 1.985}, "bond_order": 0.61, "relaxed_force_constant_N_per_m": 165, "ligand's_intrinsic_charge_e": -0.15, "ligand's_Bader_charge_e": -0.12, "electronic_energy_to_part_the_unrelaxed_fragments_kJ_per_mol": 109, "their_relaxation_afterwards_kJ_per_mol": {"the rest": -54, "the ligand": -1}}, "ceilings_on_the_rate": {"method": "A rough ceiling, as no path was searched: the equilibrium constant, times the rate at which the two products would rejoin if every collision of hard spheres 5 Å across did so, and at most kT/h. A barrier to rejoining, a change of spin or the need to line up makes the real rate lower, perhaps by powers of ten. It's the forward rate alone, in the high-pressure limit, so a small molecule at a reactor's pressure can be far slower, and a surface far faster. The rates aren't checked against measurements, and an error of 10 kJ/mol changes one 8-fold at 300 °C. The methods share their entropies, whose error can be tenfold too, and isn't in the spread.", "200 °C": {"log10_of_the_rate_per_s": {"ωB97M-V": 13.0, "PBE0-D3(BJ)": 12.2, "r²SCAN-D4": 10.7, "ωB97M(2)": 11.9, "CCSD(T)": 13.0}, "spread_across_methods_in_powers_of_ten": 2.2, "at the cap that kT/h sets": ["ωB97M-V", "CCSD(T)"]}, "300 °C": {"log10_of_the_rate_per_s": {"ωB97M-V": 13.1, "PBE0-D3(BJ)": 13.1, "r²SCAN-D4": 11.9, "ωB97M(2)": 12.9, "CCSD(T)": 13.1}, "spread_across_methods_in_powers_of_ten": 1.1, "at the cap that kT/h sets": ["ωB97M-V", "PBE0-D3(BJ)", "CCSD(T)"]}, "400 °C": {"log10_of_the_rate_per_s": {"ωB97M-V": 13.1, "PBE0-D3(BJ)": 13.1, "r²SCAN-D4": 12.8, "ωB97M(2)": 13.1, "CCSD(T)": 13.1}, "spread_across_methods_in_powers_of_ten": 0.4, "at the cap that kT/h sets": ["ωB97M-V", "PBE0-D3(BJ)", "ωB97M(2)", "CCSD(T)"]}}, "species": [{"species": "Rh(allyl)(CO)3", "name": "(allyl)tricarbonylrhodium", "formula": "C6H5O3Rh", "spin": "singlet", "spins_tried": ["singlet", "triplet"], "starts_relaxed": {"by the learned potential": 30, "by DFT, until clearly higher": 3}, "in_PBE0-D3(BJ)": {"bonds_to_the_centre": [{"ligand": "allyl", "count": 1, "binds": "by 3 of its 3 possible donor atoms", "distances_Å": {"Rh–C": [2.141, 2.203, 2.204]}, "sum_of_those_bonds'_orders": 1.13, "ligand's_intrinsic_charge_e": -0.24}, {"ligand": "CO", "count": 1, "distances_Å": {"Rh–C": 1.985}, "bond_order": 0.61, "relaxed_force_constant_N_per_m": 165, "ligand's_intrinsic_charge_e": -0.15}, {"ligand": "CO", "count": 2, "distances_Å": {"Rh–C": 1.905}, "bond_order": 0.81, "relaxed_force_constant_N_per_m": 241, "ligand's_intrinsic_charge_e": -0.13}], "angles_degrees": {"C–Rh–C": [95, 107, 108], "C–Rh–allyl": [106, 120]}, "centre's_charge_e": {"intrinsic": 0.65, "Bader": 0.48}, "dipole_moment_D": 2.09, "highest_filled_level_eV": -6.55, "orbital_gap_eV": 5.56, "zero_point_energy_kJ_per_mol": 250.1, "entropy_at_298_K_J_per_mol_K": 443, "strongest_harmonic_infrared_bands_[cm⁻¹,km/mol]": [[304, 39], [537, 36], [2107, 853], [2119, 1020], [2166, 469]], "atoms_Å": "Rh 0.000 0.000 0.000; C 1.279 0.237 -1.778; C -0.054 -0.056 -2.139; C -1.028 0.885 -1.736; H 2.051 -0.503 -1.950; H 1.615 1.266 -1.787; H -0.333 -1.024 -2.535; H -2.077 0.657 -1.875; H -0.779 1.939 -1.744; C 0.490 1.696 0.907; O 0.758 2.626 1.499; C 1.083 -1.377 0.748; O 1.744 -2.199 1.173; C -1.614 -0.628 0.791; O -2.591 -0.997 1.242"}}, {"species": "Rh(allyl)(CO)2", "name": "(allyl)dicarbonylrhodium", "formula": "C5H5O2Rh", "spin": "singlet", "spins_tried": ["singlet", "triplet"], "starts_relaxed": {"by the learned potential": 30, "by DFT, until clearly higher": 5}, "in_PBE0-D3(BJ)": {"bonds_to_the_centre": [{"ligand": "allyl", "count": 1, "binds": "by 3 of its 3 possible donor atoms", "distances_Å": {"Rh–C": [2.173, 2.178, 2.178]}, "sum_of_those_bonds'_orders": 1.0, "ligand's_intrinsic_charge_e": -0.26}, {"ligand": "CO", "count": 2, "distances_Å": {"Rh–C": 1.874}, "bond_order": 0.93, "relaxed_force_constant_N_per_m": 288, "ligand's_intrinsic_charge_e": -0.06}], "angles_degrees": {"C–Rh–C": [97], "C–Rh–allyl": [131, 132]}, "centre's_charge_e": {"intrinsic": 0.37, "Bader": 0.41}, "dipole_moment_D": 2.3, "highest_filled_level_eV": -6.64, "orbital_gap_eV": 4.95, "zero_point_energy_kJ_per_mol": 229.6, "entropy_at_298_K_J_per_mol_K": 391, "strongest_harmonic_infrared_bands_[cm⁻¹,km/mol]": [[498, 81], [572, 65], [939, 15], [2104, 1045], [2159, 726]], "atoms_Å": "Rh 0.000 0.000 0.000; C 1.249 -0.836 1.576; C 2.029 -0.650 0.425; C 1.629 -1.205 -0.800; H 1.489 -0.287 2.477; H 0.716 -1.772 1.724; H 2.775 0.138 0.422; H 1.122 -2.166 -0.819; H 2.158 -0.937 -1.704; C -1.234 0.884 1.099; O -1.976 1.426 1.771; C -0.794 0.462 -1.633; O -1.268 0.746 -2.629"}}, {"species": "CO", "name": "carbon monoxide", "formula": "CO", "smiles": "[C-]#[O+]", "spin": "singlet"}], "run_times": ["search over shapes, conformers and spins, with the learned potential OrbMol-v2, 3 runs (2 to 15 atoms): 11 to 115 s each on 4 vCPUs (AMD EPYC, Intel Xeon).", "PBE0-D3(BJ) relaxations and vibrations, in the DFT code, 2 runs (13 to 15 atoms): 268 to 369 s each on 8 vCPUs (AMD EPYC).", "single points in four functionals, with PBE0's charges and bond orders, in the DFT code, 2 runs (13 to 15 atoms): 99 to 116 s each on 8 vCPUs (AMD EPYC).", "PBE0-D3(BJ) relaxations and vibrations, in the DFT code (2 atoms): 6 s on 4 vCPUs (AMD EPYC).", "single points in four functionals, with PBE0's charges and bond orders, in the DFT code (2 atoms): 9 s on 4 vCPUs (AMD EPYC).", "PBE0 single points without and with spin–orbit coupling, in the DFT code (15 atoms): 10 s on 8 vCPUs (AMD EPYC).", "CCSD(T) in a triple-zeta basis, and MP2 in a quadruple-zeta one, in the DFT code, 2 runs (13 to 15 atoms): 149 to 392 s each on 16 vCPUs (AMD EPYC).", "PBE0 single points without and with spin–orbit coupling, in the DFT code, 2 runs (2 to 13 atoms): 3 to 10 s each on 4 vCPUs (AMD EPYC).", "CCSD(T) in a triple-zeta basis, and MP2 in a quadruple-zeta one, in the DFT code (2 atoms): 3 s on 4 vCPUs (AMD EPYC).", "PBE0-D3(BJ) single points of the two unrelaxed fragments, in the DFT code (13 atoms): 10 s on 4 vCPUs (AMD EPYC)."]}